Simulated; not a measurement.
{"title": "InCl(g) → InCl*, on H-covered GaP(001)-2×2", "sort": "adsorption of a growth species", "process": "epitaxy on GaP from the vapour, or its doping, pretreatment or contamination", "equation": "InCl(g) → InCl*", "surface": "H-covered GaP(001)-2×2: rows of P dimers. One atom of each dimer bears H. In the equation, * marks a group on the surface.", "molecules": ["indium monochloride"], "series": [{"series": "adsorption of a growth species, as the reaction changes (crystal: GaP; face: (001)-2×2; cover: H)", "what_changes": "the reaction", "here": "InCl(g) → InCl*"}, {"series": "adsorption of a growth species, as the crystal changes (reaction: InCl(g) → InCl*; face: (001)-2×2; cover: H)", "what_changes": "the crystal", "here": "GaP"}], "method": {"slab": "The slab has 7 atomic layers, and was built at the bulk's r²SCAN+rVV10 lattice constants. Its lowest two layers are held, as is the underside's ending of H on three dangling bonds in four. The top's reconstruction and cover were chosen, and weren't tested against others. For this record DFT relaxed all but the 28 held atoms of the slab's 72 (Ga₂₄P₃₂H₁₆), in a periodic cell of 10.87 by 10.87 Å at 90° (1.18 nm²) that is 25 Å high. Any DFT that went into making the slab beforehand, as for its lattice constants, was done in our DFT code, another plane-wave PAW code.", "dft": "Plane-wave PAW DFT in VASP 6.6.1, with a cutoff of 500 eV, a 2×2 mesh of k-points shifted from Γ by 0.5 and 0.5 of a step, Gaussian smearing of 0.02 eV and a dipole correction. Each gas is one molecule in a box, at the same cutoff. The PAW datasets are VASP's Cl_h, Ga_d, H_GW, In_d and P_h, whose projectors are applied in real space on slabs. Structures were converged on r²SCAN+rVV10's own forces, to 0.03 eV/Å unless a doubt says otherwise, by our optimiser, in which a learned potential only chooses the next point. Each energy is then a single point from a fresh start, with its total moment held at a whole number. Where a closed shell on a slab had orbitals that polarise easily, or a narrow gap, a start with opposed moments was tried too, and a triplet if that won, if the gap was narrow or, in r²SCAN+rVV10, if one atom had filled and empty levels close together. A molecule with a small gap was tried at other total moments. Other methods began from r²SCAN+rVV10's moments, and on a slab kept an open shell's total. The lowest state is given, and that search can miss a lower one. The values in HSE06-D3(BJ), rev-vdW-DF2 and RPBE are such single points on r²SCAN+rVV10's structures, and not those methods' own minima or saddles. RPBE has no dispersion term, so can put a state that dispersion binds, as it does a large adsorbed molecule, far too high. Short launches in RPBE start each run, seed its spins, and print the charges of r²SCAN+rVV10's orbitals, which they then hold still. Their energies and forces, of which VASP can warn, aren't used.", "search": "Where a state's sites or forms were searched, that was done with the potential PET-MAD (PET-MAD-S 1.6, learned from r²SCAN without spin), with D3(BJ) added. DFT relaxed the lowest few, and its lowest is given, passing over any that were seen to have split or swapped atoms. A lower form may exist. Further starts, with the atom inside an opened dimer, were built by rule. The potential also began with the molecule inside the surface's bonds, and from the forms that like molecules took on like faces."}, "known_errors": ["This sort of step hasn't been checked against measurements. Where 17 of our saddles' energies from the gas were set against experiments, mostly for small molecules on silicon and metals, r²SCAN+rVV10 was off by 0.38 eV on average (70% of their mean size), and too low in 16. On the same structures the error was 0.30 eV (55%) in rev-vdW-DF2, 0.28 eV (51%) in RPBE. These checks, and any counts of repeated searches, are from calculations in our DFT code, another code. On our DFT code's structures for 81 cases, VASP's barriers and energies differed from that code's by a mean 0.016 eV in r²SCAN+rVV10 (1.4% of their mean size), by 0.009 eV or less in HSE06-D3(BJ) and RPBE (under 1%), and by 0.031 eV in rev-vdW-DF2 (3%). In the 38 quickest of 64 cases that were repeated whole, r²SCAN+rVV10's values differed by a median 0.013 eV (1%). But three of those searches ended with another path or site, and had values up to fourfold, or 1.5 eV, apart.", "In our DFT code, a finer k-mesh moved barriers and reaction energies by under 0.01 eV on average (under 1%), and by 0.17 eV at most.", "Energies are electronic ones, extrapolated to no smearing, with no zero-point, thermal or entropy terms and no spin–orbit coupling. They hold for this slab and coverage, and the slab's size wasn't varied for this case."], "doubts": ["Some of these results are doubtful; see the notes after them."], "values": [{"quantity": "adsorption energy", "definition": "The energy with the molecule in the lowest place that was found, less that of the surface and the molecule apart, so it's negative where it binds. No path from the gas was calculated. Forms in which its metal takes a lattice atom's site, or its ligand passes to the surface, can lie lower, and were passed over. Forms in which it takes a covering atom from the surface, which can lie lower, were passed over.", "eV": {"r²SCAN+rVV10": -1.13, "HSE06-D3(BJ)": -1.23, "rev-vdW-DF2": -0.76, "RPBE": -0.27}, "agreement": "The slab's 3 methods with dispersion agree on the sign, and span 0.47 eV, or 42% of r²SCAN+rVV10's value. RPBE, without dispersion, has the same sign as r²SCAN+rVV10."}], "notes": ["HSE06-D3(BJ)'s exact exchange is on VASP's coarser grid (PRECFOCK = Fast). "], "states": {"about": "All of these are r²SCAN+rVV10's, unless a key names another method. An atom's number is its place in the cell, and a bonded neighbour is any atom within about 1.3 times the sum of the covalent radii, which at a saddle can be a mere contact. A slab's gap and edges are those of the whole thin slab at its k-points, surface states and underside included, so they aren't the material's own. Those points omit Γ, so they can overstate even the slab's gap, and serve only to compare states. Where a molecule has no bound empty level, its LUMO is a state of its box. The dipole is the whole cell's, and is positive where its positive end is on top. Bader's charges are left out where their basins were doubtful, and on a slab with covalent bonds between like atoms, where their signs can mislead. Hirshfeld's are on another scale, and are usually several times smaller. ", "each": [{"state": "the surface", "formula": "Ga₂₄P₃₂H₁₆", "forms_relaxed_by_dft": 1, "gap_eV": {"r²SCAN+rVV10": 1.89, "HSE06-D3(BJ)": 2.46}, "band_edges_from_the_vacuum_eV": {"r²SCAN+rVV10": {"highest_filled": -5.05, "lowest_empty": -3.16}, "HSE06-D3(BJ)": {"highest_filled": -5.35, "lowest_empty": -2.9}}, "dipole_e_Å": -0.24}, {"state": "InCl in the gas", "formula": "InCl", "bonded_neighbours_Å": {"In1": "Cl2 2.42", "Cl2": "In1 2.42"}, "hirshfeld_charges_e": {"In1": 0.35, "Cl2": -0.35}, "homo_lumo_gap_eV": {"r²SCAN+rVV10": 4.28, "HSE06-D3(BJ)": 4.71}}, {"state": "InCl on the surface", "formula": "Ga₂₄InP₃₂H₁₆Cl", "forms_relaxed_by_dft": 8, "bonded_neighbours_Å": {"In73": "Cl74 2.33, P5 2.46, P4 2.50", "Cl74": "In73 2.33"}, "hirshfeld_charges_e": {"In73": 0.4, "Cl74": -0.25}, "gap_eV": {"r²SCAN+rVV10": 1.83, "HSE06-D3(BJ)": 2.37}, "band_edges_from_the_vacuum_eV": {"r²SCAN+rVV10": {"highest_filled": -5.63, "lowest_empty": -3.79}, "HSE06-D3(BJ)": {"highest_filled": -5.93, "lowest_empty": -3.56}}, "dipole_e_Å": -0.59, "positions_Å": "P4 6.82 4.12 14.97; P5 3.83 7.12 15.23; In73 5.36 5.58 16.39; Cl74 5.61 5.32 18.69"}]}, "notes_on_the_results": {"doubts": ["With the molecule on it, the slab's own P4–P5 parted, so the adsorption energy includes that opening."]}, "run_times": ["relaxations with the learned potential PET-MAD and D3(BJ), 2 runs (74 atoms): 65 to 222 s each on 8 vCPUs (AMD EPYC, Intel Xeon).", "r²SCAN+rVV10 relaxation in VASP, with the learned potential PET-MAD choosing the steps, 9 runs (72 to 74 atoms): 754 to 1,830 s each on 32 vCPUs (AMD EPYC, Intel Xeon).", "r²SCAN+rVV10 single point in VASP, after a rough start in RPBE, 9 runs (72 to 74 atoms): 302 to 686 s each on 32 vCPUs (AMD EPYC, Intel Xeon).", "rev-vdW-DF2 single point in VASP, after a rough start in RPBE, 2 runs (72 to 74 atoms): 294 to 353 s each on 16 vCPUs (AMD EPYC, Intel Xeon).", "RPBE single point in VASP, after a rough start in RPBE, 2 runs (72 to 74 atoms): 256 to 258 s each on 16 vCPUs (AMD EPYC, Intel Xeon).", "HSE06-D3(BJ) single point in VASP, after a rough start in RPBE, 2 runs (72 to 74 atoms): 1,373 to 2,127 s each on 32 vCPUs (AMD EPYC, Intel Xeon).", "r²SCAN+rVV10 relaxation of a molecule in VASP, with the learned potential PET-MAD choosing the steps (2 atoms): 108 s on 8 vCPUs (AMD EPYC).", "r²SCAN+rVV10 single point of a molecule in VASP, after a rough start in RPBE (2 atoms): 108 s on 8 vCPUs (Intel Xeon).", "rev-vdW-DF2 single point of a molecule in VASP, after a rough start in RPBE (2 atoms): 122 s on 8 vCPUs (AMD EPYC).", "RPBE single point of a molecule in VASP, after a rough start in RPBE (2 atoms): 47 s on 8 vCPUs (AMD EPYC).", "HSE06-D3(BJ) single point of a molecule in VASP, after a rough start in RPBE (2 atoms): 26 s on 8 vCPUs (AMD EPYC)."]}